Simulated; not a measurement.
{"formula": "BaTb2Mn2O7", "space_group": "C2/m", "property": "electric field gradients and quadrupole couplings", "method": {"name": "r²SCAN+U (U = 1.7 eV on Mn)", "program": "our DFT code", "known_error": "In our tests on 74 crystals, none a known magnet or with a U, 83 quadrupole couplings lay typically 10% from the measured ones, but small ones can be far off, and in four salts with nearly degenerate d orbitals Fe's Mössbauer splittings were mostly 1.6 to 3 times too large."}, "notes": ["The gradients are for atoms at rest. Vzz is the tensor's principal value of largest size. A coupling is the size of eQVzz/h, for the isotope's tabulated quadrupole moment Q (Stone, IAEA, INDC(NDS)-0833, 2021). A site's number counts its element's sites in the structure's order.", "The gradients are those of the magnetic state, whose order, uneven filling of the orbitals or slight distortion can give a site a gradient or an asymmetry that the structure's symmetry forbids. Where it makes a site's atoms differ, the largest is given. An NQR line leaves out the hyperfine field of that order, which would split it.", "In our tests on five metals of lanthanides with 4f in the core, each relaxed in both codes, our DFT code's and VASP's gradients at atoms other than the lanthanide and Pt differed by up to a quarter, and small ones and their asymmetries by more.", "Any hyperfine field from the 4f moments of Tb is left out.", "The remaining notes are on the crystal's structure and ground state.", "Tb is calculated as trivalent, with its 4f electrons held in the core, so their moment and levels are left out. Its PAW file is pslibrary's, regenerated with an added f projector that was set by agreement with VASP.", "r²SCAN+U can choose the wrong magnetic order, or give one to a crystal that really has none."], "caution": "Some of these results are doubtful; see the notes after them.", "structure": {"cell": {"a": 5.582, "b": 19.807, "c": 5.508, "beta": 89.98}, "sites": [["Ba", "4i", 0.2418, 0, 0.2536], ["Tb", "8j", 0.2243, 0.1831, 0.2685], ["Mn", "8j", 0.2456, 0.3964, 0.2457], ["O", "4g", 0, 0.1073, 0], ["O", "4g", 0, 0.3744, 0], ["O", "4h", 0, 0.1005, 0.5], ["O", "4h", 0, 0.3825, 0.5], ["O", "4i", 0.2785, 0, 0.7619], ["O", "8j", 0.1784, 0.21, 0.7225]], "relaxed_in": "r²SCAN+U (U = 1.7 eV on Mn)", "starting_structure": "a calculated one from the Materials Project"}, "values": {"sites": {"Ba": {"Vzz_1e21_V_per_m2": 10.9, "asymmetry": 0.4, "isotope": "137Ba", "quadrupole_coupling_size_MHz": 61.9, "highest_NQR_line_MHz": 31.8}, "Tb": {"Vzz_1e21_V_per_m2": null}, "Mn": {"Vzz_1e21_V_per_m2": 0.73, "asymmetry": 0.82, "Vzz_axis": "towards a neighbouring O", "isotope": "55Mn", "quadrupole_coupling_size_MHz": 5.86, "highest_NQR_line_MHz": 1.6}, "O1": {"Vzz_1e21_V_per_m2": 7.45, "asymmetry": 0.14, "isotope": "17O", "quadrupole_coupling_size_MHz": 4.61, "highest_NQR_line_MHz": 1.38}, "O2": {"Vzz_1e21_V_per_m2": 6.08, "asymmetry": 0.06, "isotope": "17O", "quadrupole_coupling_size_MHz": 3.76, "highest_NQR_line_MHz": 1.13}, "O3": {"Vzz_1e21_V_per_m2": 7.71, "asymmetry": 0.16, "isotope": "17O", "quadrupole_coupling_size_MHz": 4.77, "highest_NQR_line_MHz": 1.42}, "O4": {"Vzz_1e21_V_per_m2": 6.46, "asymmetry": 0.04, "isotope": "17O", "quadrupole_coupling_size_MHz": 4.0, "highest_NQR_line_MHz": 1.2}, "O5": {"Vzz_1e21_V_per_m2": 10.3, "asymmetry": 0.01, "isotope": "17O", "quadrupole_coupling_size_MHz": 6.36, "highest_NQR_line_MHz": 1.91}, "O6": {"Vzz_1e21_V_per_m2": -1.78, "asymmetry": 0.28, "isotope": "17O", "quadrupole_coupling_size_MHz": 1.1, "highest_NQR_line_MHz": 0.326}}}, "ground_state": {"method": "r²SCAN+U", "program": "our DFT code", "energy_above_hull_meV_per_atom": 14, "magnetic_order_without_4f_moments": "ferromagnetic", "kind_of_order_is_decided_in_this_method": false}, "notes_on_the_results": {"notes": ["In 10²¹ V/m², Vzz comes out as +17.3 (asymmetry 0.59) at Tb. That isn't given as a value, since the 4f electrons are frozen as a round shell, which leaves out their own gradient.", "At Mn, a coarser mesh of k-points changes the gradient by 8%.", "By Löwdin's projections, Mn's d orbitals hold 5.08 electrons, and dxy + dx²−y² − (dxz + dyz)/2 − dz² is −0.09, with z along the axis of Vzz. These counts move charge from anions to cations, so they compare only between sites with like neighbours, and to about 0.03 electron. A positive imbalance makes Vzz more positive, but uneven p orbitals, which aren't counted, often outweigh it.", "At Ba, O1, O2, O3, O4, O5 and O6, a coarser mesh of k-points may change the gradient by up to a quarter, or by 0.04 × 10²¹ V/m² where it is small.", "Where the asymmetry is near 1, Vzz's sign and axis say little.", "The remaining notes are on the crystal's structure and ground state.", "The magnetic order is undecided, since the lowest states are too close to rank with confidence.", "The electrons with a U may settle in several states, and this is the lowest that a search found in this cell.", "The crystal comes out as a metal with its U, which suits insulators: a U favours moments, and an order of charges or orbitals that would open a gap can be missed."]}, "run_times": {"this_property": ["Our DFT code, r²SCAN+U single point with electric field gradients, 2 runs (24 atoms, spin-polarised): 1.9 min (320 k-points) and 3.2 min (672 k-points) on 16 vCPUs (AMD EPYC).", "Our DFT code, r²SCAN+U single point (24 atoms, 320 k-points, spin-polarised): 2.2 min on 16 vCPUs (AMD EPYC).", "Together these used 1.9 vCPU-hours."]}}